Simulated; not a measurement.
{"formula": "Hf7Bi", "space_group": "I4/mmm", "property": "orbital make-up of the electronic states", "method": {"name": "r²SCAN, with Löwdin's projections of the states", "program": "our DFT code", "known_error": "In our tests on 61 crystals, our DFT code and VASP agreed within 0.05 eV on a centre and 1 point on a share nine times in ten, but another choice of orbitals often changes a share by 10 to 60% of itself, and typically moves a centre by 0.1 eV, or by 0.3 for an early metal's d and 0.7 for a metal's p."}, "notes": ["Our DFT code projects the states on free atoms' orbitals, made orthogonal by Löwdin's method, and our own script averages over energy, so counts and shares are approximate.", "A shell's centre is the mean energy of the middle 80% of its filled states, over all its element's atoms, and its marks are the means around their 10% and 90% points. Its count includes its share of the bonds, so a formally empty shell has one too.", "Energies are from the Fermi level, and states are counted down to −17 eV. A shell may have gaps between its marks, so its centre is a mean and needn't be a level. Weight in a distant band can pull a mark far out, and the centre too.", "Densities of states are of both spins, and are converged to about 5%, except beside narrow peaks and in dips. Those at the Fermi level are averaged over about 0.1 eV, so beside a steep edge they take in its tail.", "The rest of the states lies in shells that aren't named, such as most elements' outer s, or in no orbital, as between the atoms. Most metals' empty p shells aren't projected on, so their neighbours' counts and shares take in part of that weight.", "These states are calculated without spin–orbit coupling, which would split Bi 6p and Hf 5d."], "structure": {"cell": {"a": 4.392, "c": 18.742}, "sites": [["Hf", "2a", 0, 0, 0], ["Hf", "4e", 0, 0, 0.2524], ["Hf", "8g", 0, 0.5, 0.13], ["Bi", "2b", 0, 0, 0.5]], "relaxed_in": "r²SCAN", "starting_structure": "a calculated one from the Alexandria database"}, "values": {"filled_shells": {"Hf 5d": {"electrons_per_atom": 3.1, "centre_eV": -1.62, "lower_mark_eV": -3.8, "upper_mark_eV": -0.3}, "Bi 6s": {"electrons_per_atom": 1.6, "centre_eV": -12.08, "lower_mark_eV": -12.6, "upper_mark_eV": -9.8}, "Bi 6p": {"electrons_per_atom": 3.6, "centre_eV": -3.97, "lower_mark_eV": -5.8, "upper_mark_eV": -1.6}}, "states_at_the_fermi_level_per_eV_per_atom": 0.92, "mean_states_per_eV_per_atom_in_ranges_from_the_fermi_level": {"−1.5 to 0 eV": 0.99, "−0.3 to 0 eV": 0.95, "0 to 0.3 eV": 0.95, "0 to 1.5 eV": 0.95}, "shares_at_the_fermi_level_percent": {"Hf 5d": 84, "Bi 6p": 1, "Bi 6s": 1, "the rest": 14}, "states_at_the_fermi_level_per_eV_per_atom_of_its_element": {"Hf 5d": 0.89, "Bi 6s": 0.039, "Bi 6p": 0.094}}, "ground_state": {"method": "r²SCAN", "program": "our DFT code", "energy_above_hull_meV_per_atom": 57, "magnetic_order": "none"}, "notes_on_the_results": {"notes": ["Within 1.5 eV of the Fermi level the density of states, per eV and atom and averaged over about 0.1 eV, is highest (1.33) at −0.35 eV. It stays above half of that from −1.93 to +1.43 eV, which reaches beyond those 1.5 eV. Within 1.5 eV of the Fermi level it is lowest (0.49) at the upper end of that range."]}, "run_times": {"this_property": ["Our DFT code, r²SCAN single point with density of states (8 atoms, 8×8×8 k-mesh, 15×15×15 k-mesh for the density of states): 56 s on 16 vCPUs (Intel Xeon)."]}}